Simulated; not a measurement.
{"formula": "La2Ti2O7", "space_group": "P2_1", "property": "surface energy and band edges", "of": {"face": "(1 0 0)", "termination": "TiO2, with TiO at 0.39 Å beneath it as cut"}, "method": {"name": "r²SCAN on a slab, with HSE06 for the band edges that are marked so", "program": "dft", "known_error": "In our tests on ten faces, ionisation energies were on average 0.4 eV off in HSE06 and 0.8 in r²SCAN, and up to 1.1 and 1.7 too low (MgO), and seven faces' affinities 0.3 and 0.4 eV off on average, and up to 0.9 and 1.2; the surface energy is untested."}, "notes": ["The cut breaks 11.0 La–O (2.41 to 2.76 Å) and 8.2 Ti–O (1.98 to 2.25 Å) bonds per nm², for the two new faces together.", "The slab is bare and stoichiometric. A learned potential (PET-OMat) chose its cut and starting positions, from which r²SCAN relaxed it, with its middle held. A reconstruction may have been missed.", "The remaining notes are on the crystal's structure and ground state.", "In a wide-gap oxide of Ti, V, Nb, Ta, Mo or W, the gap in r²SCAN is typically 0 to 15% below the measured edge of absorption, by our tests."], "structure": {"cell": {"a": 7.784, "b": 5.564, "c": 13.078, "beta": 98.57}, "sites": [["La", "2a", 0.1474, 0, 0.0819], ["La", "2a", 0.2267, 0.5906, 0.4026], ["La", "2a", 0.2792, 0.0963, 0.6148], ["La", "2a", 0.3505, 0.5429, 0.8894], ["Ti", "2a", 0.0318, 0.5845, 0.6193], ["Ti", "2a", 0.0775, 0.0533, 0.8225], ["Ti", "2a", 0.4168, 0.5491, 0.1741], ["Ti", "2a", 0.4726, 0.0858, 0.379], ["O", "2a", 0.0334, 0.3308, 0.5178], ["O", "2a", 0.0297, 0.8959, 0.686], ["O", "2a", 0.0864, 0.7929, 0.9076], ["O", "2a", 0.1033, 0.3861, 0.7266], ["O", "2a", 0.1216, 0.2734, 0.9303], ["O", "2a", 0.1741, 0.6319, 0.1952], ["O", "2a", 0.2233, 0.0508, 0.3924], ["O", "2a", 0.2733, 0.6612, 0.5932], ["O", "2a", 0.3274, 0.0217, 0.8084], ["O", "2a", 0.3834, 0.2782, 0.1028], ["O", "2a", 0.4033, 0.7633, 0.0611], ["O", "2a", 0.4381, 0.4001, 0.3154], ["O", "2a", 0.476, 0.3302, 0.5197], ["O", "2a", 0.4897, 0.8919, 0.2704]], "relaxed_in": "r²SCAN", "starting_structure": "a measured one from the Crystallography Open Database", "slab": {"atoms": 132, "thickness_A": 23.1, "surface_cell": {"a": 5.56, "b": 13.08, "gamma": 90.0}}}, "values": {"surface_energy_J_per_m2": 1.05, "ionisation_energy_eV": 6.19, "electron_affinity_eV": 2.87, "ionisation_energy_hse06_eV": 6.87, "electron_affinity_hse06_eV": 2.38, "gap_at_face_eV": 3.31, "tensile_surface_stress_averaged_over_directions_N_per_m": 1.3, "outer_atoms_move_out_from_slab_middle_A": {"O": {"least": 0.16, "greatest": 0.28}, "Ti": -0.21}}, "ground_state": {"method": "r²SCAN", "program": "dft", "energy_above_hull_meV_per_atom": 0, "magnetic_order": "none"}, "run_times": {"this_property": ["The learned potential PET-OMat, first guess at the structure, which DFT may not use (44 atoms): 16 s on 4 vCPUs (Intel Xeon).", "The learned potential PET-OMat, screening and relaxations of candidate slabs, 4 runs: from 2.0 min (at most 128 atoms, 1 face) to 7.7 min (at most 200 atoms, 8 faces) on 16 vCPUs, summing to 18 min.", "r²SCAN relaxation in a fixed cell, 6 runs (cell with vacuum): from 27 s (44 atoms, 9 k-points, 6 steps) to 3.5 min (132 atoms, 6 k-points, 9 steps) on 16 vCPUs (AMD EPYC), summing to 11 min.", "r²SCAN single point, 11 runs: from 18 s (88 atoms, 3 k-points, cell with vacuum) to 3.2 min (132 atoms, 8 k-points, cell with vacuum) on 16 vCPUs, summing to 10 min.", "r²SCAN single point (44 atoms, 6 k-points, cell with vacuum): 31 s on 4 vCPUs (AMD EPYC).", "r²SCAN single point with band energies, 4 runs: from 14 s (44 atoms, 18 k-points, bands at 1 k-point) to 4.5 min (132 atoms, 8 k-points, bands at 18 k-points, cell with vacuum) on 16 vCPUs (AMD EPYC), summing to 11 min.", "r²SCAN single point with band energies (44 atoms, 12 k-points, bands at 1 k-point): 34 s on 4 vCPUs (AMD EPYC).", "HSE06 single point with band energies (44 atoms, 12 k-points, bands at 1 k-point): 84 s on 16 vCPUs (AMD EPYC).", "HSE06 single point, 2 runs (cell with vacuum): 11 min (44 atoms, 6 k-points) and 49 min (88 atoms, 3 k-points) on 16 vCPUs (AMD EPYC).", "HSE06 single point (88 atoms, 3 k-points, cell with vacuum): 33 min on 32 vCPUs (AMD EPYC).", "Together these used 47 vCPU-hours.", "These runs were for 3 cuts of its faces together."]}}